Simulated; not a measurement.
{"formula": "MgZn2SeO6", "space_group": "C2/c", "property": "spin–orbit splittings at the band edges", "method": {"name": "r²SCAN with spin–orbit coupling", "program": "dft", "known_error": "In our tests on 11 semiconductors with no atom heavier than tellurium, r²SCAN's split-off energies were typically 5% under the measured ones (in Carrier and Wei, arXiv:cond-mat/0403409), while its gaps are usually too narrow, and its spin splittings have had only one test against measurement (Sakano et al., arXiv:1205.3005)."}, "notes": ["The bands, and so the gap, were made self-consistent with spin–orbit coupling, with no atom moved.", "The crystal has an inversion, which with time reversal keeps every level twofold, so no band's spins are split.", "Coordinates of k are in the reciprocal axes of the conventional cell.", "The remaining notes are on the crystal's structure and ground state.", "The gap of an oxide of Zn, Cd, In or tetravalent Sn in r²SCAN is often half the real one."], "values": {"r²SCAN_gap_without_the_coupling_eV": 2.22, "r²SCAN_gap_with_the_coupling_eV": 2.23, "valence_top_at": "near k = (0, 0.33, 0.17)", "conduction_bottom_at": "Γ", "valence_spin_splitting_meV": 0, "valence_spin_splitting_coefficient_α_eV_Å": 0, "conduction_spin_splitting_meV": 0, "conduction_spin_splitting_coefficient_α_eV_Å": 0}, "structure": {"cell": {"a": 9.366, "b": 8.776, "c": 5.181, "beta": 96.34}, "sites": [["Mg", "4e", 0, 0.0852, 0.25], ["Zn", "8f", 0.1819, 0.4014, 0.2884], ["Se", "4e", 0, 0.74, 0.25], ["O", "8f", 0.1013, 0.2454, 0.059], ["O", "8f", 0.1094, 0.1019, 0.6278], ["O", "8f", 0.1204, 0.3985, 0.6408]], "relaxed_in": "r²SCAN", "starting_structure": "a calculated one from the Alexandria database"}, "ground_state": {"method": "r²SCAN", "program": "dft", "energy_above_hull_meV_per_atom": 79, "magnetic_order": "none"}, "notes_on_the_results": {"notes": ["Without the coupling, neither edge is a threefold level that lies clear of the other bands, so no split-off energy is given."]}, "run_times": {"this_property": ["r²SCAN+SOC single point with band energies (20 atoms, 48 k-points, with a search for the band edges over many further k-points): 27 s on 16 vCPUs (AMD EPYC)."]}}